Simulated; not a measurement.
{"formula": "Mg2Mn(PO4)2", "space_group": "P2_1/c", "property": "band gap and magnetic moments under pressure", "method": {"name": "r²SCAN+U (U = 1.7 eV on Mn), from cells of slightly less and more volume with the shape and atoms relaxed, at 0 K", "program": "dft", "known_error": "In our tests of r²SCAN on nine mostly stiff crystals without moments, the gap's dE/d ln V was on average 1.0 eV from the measured one and its dE/dP 7 meV per GPa, though a soft crystal's error per GPa can be many times that, and those tests say nothing of a magnet's slopes."}, "notes": ["The remaining notes are on the crystal's structure and ground state.", "In our tests on oxides of divalent Mn or Ni, the gap in r²SCAN with a U was mostly too narrow, by up to 1.8 eV.", "r²SCAN+U can choose the wrong magnetic order, or give one to a crystal that really has none."], "caution": "Some of these results are doubtful; see the notes after them.", "structure": {"cell": {"a": 5.095, "b": 8.413, "c": 8.977, "beta": 121.08}, "sites": [["Mg", "4e", 0.0126, 0.1406, 0.6071], ["Mn", "2a", 0, 0, 0], ["P", "4e", 0.3298, 0.6986, 0.2973], ["O", "4e", 0.1704, 0.6372, 0.7379], ["O", "4e", 0.1783, 0.5791, 0.1449], ["O", "4e", 0.2714, 0.6524, 0.4435], ["O", "4e", 0.3277, 0.2067, 0.1371]], "relaxed_in": "r²SCAN+U (U = 1.7 eV on Mn)", "starting_structure": "a calculated one from the Materials Project"}, "values": {"gap_slope_with_pressure_meV_per_GPa": 12.8, "gap_slope_with_log_volume_eV": -0.92, "least_direct_gap_slope_with_log_volume_eV": -0.98, "log_moment_slope_with_log_volume": 0.01, "hydrostatic_bulk_modulus_GPa": 71.7}, "ground_state": {"method": "r²SCAN+U", "program": "dft", "energy_above_hull_meV_per_atom": 4, "band_gap_eV": 4.1, "magnetic_order": "antiferromagnetic"}, "notes_on_the_results": {"notes": ["With 2% less and more volume (steps of 0.02 in ln V), and the shape and atoms relaxed, in the same magnetic order, the pressure changes by +1.50 and −1.37 GPa, which is a bulk modulus of 71.7 GPa. Each 1% of volume changes a by 0.14%, b by 0.33% and c by 0.28%, and the angles too.", "The r²SCAN+U gap changes by +19 meV when squeezed and by −18 meV when stretched, so dE/d ln V is −0.92 eV and dE/dP is 12.8 meV per GPa.", "The least direct gap changes by +21 meV when squeezed and by −18 meV when stretched, so its dE/d ln V is −0.98 eV and its dE/dP is 13.6 meV per GPa.", "The integral of the spin density's size, which is 0.38 μB per atom, changes by −0.03% when squeezed and by +0.03% when stretched, so d ln m/d ln V is 0.01.", "A slope of under 1 eV in the volume is within the method's error, so even its sign is unsure.", "The remaining notes are on the crystal's structure and ground state.", "In rougher runs, whose k-points may differ, another magnetic order has nearly the lowest one's energy, and a gap in r²SCAN+U that is about 0.3 eV narrower."]}, "run_times": {"this_property": ["r²SCAN+U relaxation in a fixed cell, 7 runs (26 atoms, 144 k-points, spin-polarised): from 53 s (2 steps) to 1.8 min (5 steps) on 16 vCPUs (AMD EPYC), summing to 8.9 min.", "r²SCAN+U single point with band energies, 3 runs (26 atoms, 144 k-points, bands at 73 k-points, spin-polarised): 38 to 49 s each on 16 vCPUs (AMD EPYC), summing to 2.1 min.", "Together these used 3.0 vCPU-hours."]}}